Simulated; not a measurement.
{"formula": "Zn3BeSe4", "space_group": "P-43m", "property": "point defect", "of": {"defect": "Al on Zn's site"}, "method": {"name": "HSE06 supercell at one k-point, with the atoms held where r²SCAN left them after a search in PBEsol, and corrected for its size", "program": "VASP 6.6.1, with our DFT code for the band gap and the permittivities, and pydefect 0.10.1 for the correction"}, "notes": ["Only the nearest neighbours are listed, so longer bonds may be left out.", "The remaining notes are on the crystal's structure and ground state.", "The gap in r²SCAN is typically 20 to 30% too narrow, by our tests."], "caution": "Some of these results are doubtful; see the notes after them.", "values": {"host_band_gap_eV": 2.99, "stable_charges": [1, 0], "transition_levels": [{"charges": "+1/0", "above_valence_band_eV": 2.96, "below_conduction_band_eV": 0.03, "kind": "shallow donor"}]}, "structure": {"cell": {"a": 5.54}, "sites": [["Zn", "3c", 0, 0.5, 0.5], ["Be", "1a", 0, 0, 0], ["Se", "4e", 0.2367, 0.2367, 0.2367]], "relaxed_in": "r²SCAN", "starting_structure": "a calculated one, made by putting other elements into a structure from the Materials Project or the Crystallography Open Database and relaxing it with the learned potential PET-OMat"}, "ground_state": {"method": "r²SCAN", "program": "our DFT code", "energy_above_hull_meV_per_atom": 17, "magnetic_order": "none"}, "notes_on_the_results": {"notes": ["Charges from +1 to −3 were calculated, in a supercell of 48 atoms whose images lie 9.6 Å apart. There, at one mean-value k-point, away from Γ, VASP relaxed 17 defect structures with PBEsol, and then, with r²SCAN, the best at each charge that the defect held. A relaxation stops, often at its first step in the second functional, once it is predicted to gain under 4 meV more in the first or 8 meV in the second, and that gain is counted. One that runs out of steps may have up to 50 meV left. The size correction (after Kumagai and Oba) uses a static permittivity of 9.0.", "VASP then ran HSE06 on three of the defect's structures and on the perfect cell, with the atoms held. Those are the states that were stable in r²SCAN or might become so, and the hybrid hasn't tested any other charge. The valence-band top is the perfect cell's highest level, moved by r²SCAN's step from its k-point to the true top, and the gap of 3.0 eV is HSE06's by our DFT code.", "As the Fermi level rises through the gap, the defect's charge goes from +1 to 0. (+1/0) is shallow: no deeper state of its electron was found, and a hydrogen-like model with a calculated band mass of 0.17 free-electron masses binds it by roughly 0.028 eV. No negative state was found to be stable in the gap (though the crossing (+1/−1) lies only 0.06 eV inside the conduction band).", "Counting from the valence-band top, the study from r²SCAN's energies, in the same gap, has (+1/−1) at 2.95 eV.", "At a charge of +1, it has 4 Se at 2.40 Å, where Zn had 4 Se at 2.44 Å.", "A shallow level's depth isn't the hybrid's own, since the model takes its mass and permittivity from the study in r²SCAN. HSE06 often makes so wide a gap too narrow, by a few tenths of an eV or, in the widest, by over 2 eV, so levels may lie further from one edge or both than is given, and one just inside the true gap may be missed."], "on_the_method": {"known_error": "Twenty donors' levels were 0.13 eV from measured ones on average, but the eight deeper than 0.1 eV were 0.3 off and the worst 1.2."}}, "run_times": {"this_property": ["Our DFT code, r²SCAN single point (8 atoms, 54 k-points): 6 s on 4 vCPUs (AMD EPYC).", "Our DFT code, HSE06 single point (8 atoms, 54 k-points): 13 s on 16 vCPUs (AMD EPYC).", "Our DFT code, r²SCAN single point with band energies (8 atoms, 108 k-points, bands at 4 k-points): 8 s on 4 vCPUs (AMD EPYC).", "Our DFT code, r²SCAN DFPT Γ-point phonons, permittivity and Born charges with their ground state (8 atoms, 5×5×5 k-mesh, further k-points of its own for the field's response): 22 s on 16 vCPUs (AMD EPYC).", "pydefect, finite-size charge corrections, 23 runs: 2 to 4 s each on 4 vCPUs (AMD EPYC), summing to 82 s.", "Its runs, timed or not, include those on the perfect crystal, and the semilocal search for the defect's structures."]}}